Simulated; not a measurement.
{"formula": "RbCuScCl6", "space_group": "C2", "property": "effective masses", "method": {"name": "r²SCAN+rVV10 without spin–orbit coupling or phonons, as the bare bands' conductivity masses, averaged over each edge's carriers at 300 K", "program": "The DFT code and BoltzTraP2 26.3.1"}, "notes": ["A carrier's mass is the harmonic mean over directions.", "The distance to the next band is the least at one k-point, among the states within 0.1 eV of the edge.", "A density-of-states mass is that of one band with both spins which would hold as many carriers.", "The moments are held in their order, which a real crystal may have lost at 300 K. Another order, even of nearly the same energy, can halve or double a heavy mass.", "Values are capped at 50 mₑ. A heavier mass is only rough, and the interpolation's noise can make it far too light.", "Coordinates of k are in the reciprocal axes of the conventional cell.", "The remaining notes are on the crystal's structure and ground state.", "Without a U, the gap in r²SCAN+rVV10 of a compound with moments on an open d shell can be several times too narrow.", "r²SCAN+rVV10 can choose the wrong magnetic order, or give one to a crystal that really has none."], "caution": "Some of these results are doubtful; see the notes after them.", "structure": {"cell": {"a": 6.722, "b": 10.563, "c": 7.168, "beta": 95.26}, "sites": [["Rb", "2a", 0, 0, 0], ["Cu", "2b", 0, 0.3034, 0.5], ["Sc", "2b", 0, 0.6491, 0.5], ["Cl", "4c", 0.12, 0.4599, 0.6997], ["Cl", "4c", 0.1766, 0.783, 0.7315], ["Cl", "4c", 0.186, 0.1526, 0.6692]], "relaxed_in": "r²SCAN+rVV10", "starting_structure": "a calculated one from the Alexandria database"}, "values": {"electron_mass_mₑ": 10, "electron_masses_by_direction_mₑ": {"at 3° from [101]": 7.3, "along b": 8.9, "along [10−1]": 23}, "electron_density_of_states_mass_mₑ": 5.4, "effective_density_of_conduction_states_at_300_K_per_cm3": 3.2e+20, "conduction_bottom_at": "zone-boundary point k = (0, 1, 0.5)", "distance_to_the_next_conduction_band_of_its_spin_eV": 2.55, "distance_to_the_conduction_bottom_of_the_other_spin_eV": 2.64, "hole_mass_mₑ": 16, "hole_masses_by_direction_mₑ": {"at 20° from a": 12, "along b": 12, "at 20° from [101]": "over 50"}, "hole_density_of_states_mass_mₑ": 14, "effective_density_of_valence_states_at_300_K_per_cm3": 1.3e+21, "valence_top_at": "zone-boundary point k = (0, 0, 0.5)", "distance_to_the_next_valence_band_of_its_spin_eV": 0.26, "distance_to_the_valence_top_of_the_other_spin_eV": 0.01}, "ground_state": {"method": "r²SCAN+rVV10", "program": "dft", "energy_above_hull_meV_per_atom": 42, "magnetic_order": "ferromagnetic", "kind_of_order_is_decided_in_this_method": false}, "notes_on_the_results": {"notes": ["Holes, whose edge lies at the zone-boundary point k = (0, 0, 0.5): 11.9 mₑ at 20° from a, 12.3 along b and 50 at 20° from [101], with a harmonic mean of 16.2. Their density-of-states mass, that of one band with both spins which would hold as many carriers as all their valleys do, is 13.7 mₑ. At the edge's own wavevector, the next band of its spin lies 0.66 eV lower. Among the states within 0.1 eV of the edge, that vertical distance falls to about 0.26 eV. The other spin's edge lies about 0.01 eV lower.", "HSE06 puts the valence top at Γ, so the holes' masses may differ from these.", "The gap of these bands, 1.21 eV, is well under HSE06's, 2.88, but HSE06 can overstate the gaps of such compounds, so either may be the nearer.", "The remaining notes are on the crystal's structure and ground state.", "The magnetic order is undecided, since the lowest states are too close to rank with confidence."], "on_the_method": {"known_error": "We have no test on magnets or on bands as narrow as its electrons' and holes', whose masses depend strongly on the functional, and whose real carriers often hop as small polarons."}}, "run_times": {"this_property": ["r²SCAN+rVV10 single point with band energies, 5 runs (9 atoms, 180 k-points, spin-polarised): from 18 s (bands at 300 k-points) to 1.8 min (bands at 320 k-points) on 16 vCPUs, summing to 3.6 min.", "BoltzTraP2, band interpolation and Boltzmann transport (9 atoms, 4 bands, 529 irreducible k-points): 8 s on 4 vCPUs (AMD EPYC).", "Together these used 58 vCPU-minutes."]}}